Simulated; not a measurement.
{"formula": "LaScO3", "space_group": "Pnma", "property": "relaxed structure and ground state", "method": {"name": "r²SCAN", "program": "ABINIT 10.8.3", "in_general": "The crystal is relaxed with density functional theory in ABINIT, a plane-wave PAW code, using r²SCAN, a meta-GGA functional, with spin. DFT starts from a learned potential's guess (PET-MAD or PET-OMat) where that lies near the starting structure, and from the starting structure too where the guess goes far. A few collinear magnetic orders are tried wherever a moment survives, and the relaxation keeps the starting symmetry unless such an order lowers it. All this is at 0 K, for perfectly ordered crystals, without zero-point energy, spin–orbit coupling, a Hubbard U or long-range dispersion forces. ABINIT's PAW files are the JTH set, which was made with PBE.", "caveats": ["With this program's PAW files, the formation energies of some oxides, nitrides and fluorides lay 0.04 to 0.07 eV per atom from another program's in tests."]}, "values": {"volume_Å3_per_atom": 13.39, "density_g_per_cm3": 5.75, "formation_energy_eV_per_atom": -3.813, "band_gap_eV": 4.5, "least_direct_gap_eV": 4.5, "magnetic_order": "none"}, "structure": {"cell": {"a": 5.805, "b": 8.109, "c": 5.69}, "sites": [["La", "4c", 0.0441, 0.25, 0.4891], ["Sc", "4a", 0, 0, 0], ["O", "4c", 0.4684, 0.25, 0.5971], ["O", "8d", 0.2045, 0.5517, 0.7047]], "relaxed_in": "r²SCAN", "starting_structure": "a measured one from the Crystallography Open Database", "before_relaxation": {"space_group": "Pnma", "cell": {"a": 5.791, "b": 8.095, "c": 5.68}, "sites": [["La", "4c", 0.0428, 0.25, 0.49], ["Sc", "4a", 0, 0, 0], ["O", "4c", 0.4723, 0.25, 0.5968], ["O", "8d", 0.2042, 0.5521, 0.7073]]}}, "measured": ["Measured at an unlisted temperature: a = 5.791 Å, b = 8.095 Å and c = 5.680 Å (Liferovich and Mitchell, Journal of Solid State Chemistry 177, 2188, 2004; COD 1532823). The relaxed volume is 0.6% larger. In the measured cell, the relaxed fractional coordinates put every atom within 0.03 Å of its measured place."], "notes_on_the_results": {"notes": ["Relaxed LaScO₃: space group Pnma, 20 atoms in the primitive cell, 13.39 Å³ per atom, 5.75 g/cm³", "Neighbours: La has 8 O at 2.39 to 2.89 Å [2 more O at 3.36 to 3.40 Å]. Sc has 6 O (2 at 2.10, 2 at 2.11 and 2 at 2.12 Å) [ScO₆ octahedron]. O1 has 2 Sc at 2.11 Å (148° apart) and 2 La at 2.39 and 2.54 Å. O2 has 2 Sc at 2.10 and 2.12 Å (149° apart) and 3 La (1 at 2.43, 1 at 2.71 and 1 at 2.89 Å). The shortest La–Sc distance is 3.33 Å and La–La 3.98 Å.", "Formation energy: −3.813 eV per atom, from double hcp La (space group P6_3/mmc), hcp Sc (space group P6_3/mmc, ferromagnetic in r²SCAN, unlike the real metal; the moments lower it by about 40 meV per atom) and O₂ molecules.", "Magnetism: no moments survive from a start with parallel spins.", "Band gap (r²SCAN): 4.50 eV, direct, at Γ."]}, "run_times": {"this_calculation": ["ABINIT, r²SCAN single point, 2 runs (20 atoms): 4.8 min (72 k-points) and 7.5 min (24 k-points, spin-polarised, light settings) on 16 vCPUs (AMD EPYC).", "The learned potential PET-OMat, finite-difference Hessian to precondition DFT's relaxation (20 atoms): 13 s on 4 vCPUs (AMD EPYC).", "ABINIT, r²SCAN relaxation (20 atoms, 24 k-points, 2 steps): 7.7 min on 16 vCPUs (AMD EPYC).", "ABINIT, r²SCAN single point with band energies (20 atoms, 36 k-points, bands at 106 k-points): 43 min on 16 vCPUs (AMD EPYC).", "Together these used 17 vCPU-hours."]}}